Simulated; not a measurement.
{"property": "binding of a point defect to a dislocation", "host": "AlAs", "host_structure": "zinc-blende", "dislocation": "30° Shockley partial", "burgers_vector": "1/6⟨112⟩, 2.32 Å long", "line": "⟨110⟩", "glide_plane": "{111}", "core": "As core", "form": "glide set, with its core atoms paired along the line", "defect": "In in place of As", "series": ["Substitutes for As, and its vacancy, at the 30° Shockley partial (As core) in AlAs, by defect", "In in place of As at the dislocations of AlAs, by dislocation"], "definition": "The defect's energy in the perfect crystal less that at its best place found at the core, each over the same cell without it, so that a positive value means attraction. The defect is defined by the atoms added and removed, and may take any shape. The main value has the Fermi level at the middle of each method's own gap, and on each side the charge that HSE06 makes stable there, among those found. The cores' own bands keep their filling.", "cell": "A periodic cell of 576 atoms, 16.1 Å long along the line, has two straight dislocations of opposite sign, joined by a ribbon of intrinsic stacking fault. Each lies 19 Å from the nearest other, and the cell was strained to cancel its mean stress, except along the line. The two cores are chemically unlike, and can carry opposite charges, which shifts each one's electrostatic potential. One dislocation takes the defect.", "method": "Plane-wave PAW DFT in our DFT code, at 0 K, with no vibrations or spin–orbit coupling. Every run has a cutoff of 330 eV (the middle of its fade, and below the program's default for many elements), with our DFT code's larger frozen core for As, and Gaussian smearing of 0.01 eV. r²SCAN relaxed the structures, at its own lattice. The values in HSE06 and a dielectric-dependent r²SCAN hybrid (12.1% exact exchange, which is 1/ε∞ in r²SCAN) are single points on those. Each supercell's energy follows our DFT code's search for lower electronic states, magnetic ones included. The reference is a perfect supercell of 576 atoms with the same length along the line. Forces are under 0.02 eV/Å, at the k-point (¼, ¼, ¼). Charged cells have Kumagai and Oba's correction, with r²SCAN's static permittivity (a mean of 10.3), and the two cells are aligned by the potential at the atoms farthest from the cores. A charge counts only where our own test finds its carriers bound to the defect, and not spread through the cell or along a core. A carrier that only a hybrid's own relaxation would trap is missed.", "search": "At the core the learned potential PET-MAD made 62 relaxations, from unlike sites and from random leaps. At each charge of the main search another learned potential relaxed 42 starts. DFT relaxed 32 structures: the lowest of those and some sites picked for their strain or bonding, and at other charges its own lowest and some with a bond opened. The perfect crystal was searched likewise, with 16 in DFT.", "known_errors": "This kind of calculation missed its small check against measurements. In Si, r²SCAN binds neutral O 44% and neutral B 90% more strongly than measured, and neutral Au 53% more weakly, though measurements average over sites. A weaker check of sites, mostly against images of nitride alloys, passed with 9 of 10: in eight cases in GaN, AlN and diamond (four from one experiment) r²SCAN puts the solute on the observed side of the core, as its size alone would, and in GaN it picks the dislocation that gathers more Al, but not the one that gathers more Mg. Binding energies in other hosts, and the charge levels, are unchecked. In 15 repeats, a cell with 1.8 times the atoms changed r²SCAN's binding by 0.025 eV (3%) on average, and by up to 0.08 eV (20%) for a charged dopant in GaAs. In 5, a longer line changed it by 0.016 eV (1%) on average. In 29 random cases, two searches from different seeds, one twice as wide and neither with exchanges of atoms, gave main values within 0.05 eV in 25. For a vacancy and an interstitial in SiC they differed by 0.6 and 0.7 eV (19 and 66%). In 6 cases the energy at some charge differed by over 0.1 eV, so the other charges and the levels are less sure. On 67 bindings in 14 semiconductors, r²SCAN in VASP differed by 0.024 eV (2%) on average, and at most by 0.18 eV (43%), for Cu in InP. That leaves out five in which VASP ended in another spin state, and those in which it gave no value. In 58 tests of r²SCAN, PBEsol and RPBE on small cells, these settings gave forces within 0.5% of those at 600 eV with the default cores.", "charge": {"at_the_core": 0, "in_the_perfect_crystal": 0}, "binding_energy_eV": {"r²SCAN": 1.77, "HSE06": 1.77, "dielectric-dependent r²SCAN hybrid": 1.77}, "agreement": "All find attraction. They span 0.00 eV, or 0% of their mean size.", "by_charge": {"+3": {"r²SCAN at the core": "not calculated", "r²SCAN in the perfect crystal": "4 Al at 2.74–3.12 Å, 1.0 μB, and metastable, as freeing carriers to a band gains 0.21 eV"}, "+2": {"r²SCAN at the core": "changes the other dislocation's bonds, probably by passing carriers to it", "r²SCAN in the perfect crystal": "4 Al at 2.60–3.08 Å, 0.0 μB, and metastable, as freeing carriers to a band gains 0.16 eV"}, "+1": {"r²SCAN at the core": "2 As + 3 Al at 2.66–3.17 Å, 1.0 μB", "r²SCAN in the perfect crystal": "4 Al at 2.73 Å, 3.0 μB", "binding_eV": {"r²SCAN": 1.64, "HSE06": 1.63}}, "0": {"r²SCAN at the core": "3 Al + 2 As at 2.60–3.08 Å, 0.0 μB", "r²SCAN in the perfect crystal": "4 Al at 2.59–2.71 Å, 2.0 μB", "binding_eV": {"r²SCAN": 1.77, "HSE06": 1.77}}, "−1": {"r²SCAN at the core": "2 As + 4 Al at 2.70–3.33 Å, 1.0 μB", "r²SCAN in the perfect crystal": "4 Al at 2.54–2.67 Å, 1.0 μB", "binding_eV": {"r²SCAN": 2.12, "HSE06": 1.95}}, "−2": {"r²SCAN at the core": "3 Al + 2 As at 2.62–2.86 Å, 0.0 μB", "r²SCAN in the perfect crystal": "4 Al at 2.51 Å, 0.0 μB", "binding_eV": {"r²SCAN": 2.59, "HSE06": 2.43}}, "−3": {"r²SCAN at the core": "3 Al + 2 As at 2.59–3.11 Å, 1.0 μB, but not stable while the clean core is neutral, so the core itself may hold these carriers", "r²SCAN in the perfect crystal": "not calculated"}}, "charge_levels": {"about": "Transitions between the charges that count, in eV above the perfect crystal's valence edge, so with no shallow, hydrogen-like ones. HSE06 has only the charges that r²SCAN makes stable, or nearly so, in or near its gap, at the core or in the crystal. The core's are given only within the window in which the clean core stays neutral, as judged by the clean array's bands and by opening a bond to trap two carriers.", "r²SCAN": {"crystal's_gap": 1.81, "in_the_perfect_crystal": {"+1/0": 0.74, "0/−1": 1.14, "−1/−2": 1.57}, "window": [0.69, 1.05], "at_the_core": {"0/−1": 0.79}, "binding_eV_with_the_Fermi_level_at_the_window's_ends": [1.72, 2.03]}, "HSE06": {"crystal's_gap": 2.09, "in_the_perfect_crystal": {"+3/+2": 0.07, "+2/+1": 0.1, "+1/0": 0.93, "0/−1": 1.32, "−1/−2": 1.75}, "window": [0.68, 1.34], "at_the_core": {"+1/0": 0.8, "0/−1": 1.14, "−1/−2": 1.27}, "binding_eV_with_the_Fermi_level_at_the_window's_ends": [1.63, 2.02]}}, "by_place": {"about": "r²SCAN's binding at each unlike place that it relaxed, with the charge 0 there and in the perfect crystal.", "columns": ["x from the core's middle (Å)", "y", "the clean site's volume (% over the crystal's)", "nearest atoms", "binding (eV)"], "rows": [[-0.4, -1.0, 5.5, "3 Al + 2 As at 2.60–3.08 Å, with 0 μB, for 2 in the crystal", 1.77], [-2.8, -0.9, 4.4, "3 Al + 1 As at 2.56–3.02 Å, with 0 μB, for 2 in the crystal", 1.75], [-0.1, -1.0, 4.8, "3 Al + 2 As at 2.60–3.14 Å, with 0 μB, for 2 in the crystal", 1.72], [-3.0, -0.6, 4.4, "3 Al + 1 As at 2.66–2.94 Å, with 0 μB, for 2 in the crystal", 1.69], [-0.1, -0.7, 4.8, "3 Al + 1 As at 2.60–2.81 Å, with 0 μB, for 2 in the crystal", 1.68], [-0.7, -0.8, 5.5, "2 As + 4 Al at 2.69–3.27 Å, with 0 μB, for 2 in the crystal", 1.59], [-1.9, 2.5, 6.2, "4 Al at 2.60–2.77 Å, with 0 μB, for 2 in the crystal", 0.99], [9.7, 9.1, 0.0, "4 Al at 2.58–2.70 Å", 0.04, "between the dislocations"], [1.2, -4.0, -5.0, "4 Al at 2.54–2.68 Å, with 0 μB, for 2 in the crystal", 0.01]]}, "structures_in_r²SCAN": {"about": "Of the main states. Atoms are given in Å from the guest, with z along the line, and at the core y normal to {111}. The crystal's nearest neighbours are 2.46 Å apart. A Löwdin charge depends on its basis, and suits only a comparison of the two places.", "clean_core": {"period_ang": 8.03, "in_8.03_ang_of_line": {"rings_of_3_4_5_or_7_atoms": {"5": 3}, "atoms_without_their_four_usual_neighbours": {"As bonded to 3 Al and 1 As": 2}}, "shortest_and_longest_bonds_ang": {"Al–As": [2.41, 2.55], "As–As": [2.53, 2.53]}, "least_and_greatest_bond_angle_deg": [91, 125]}, "at_the_core": {"ang_from_the_core's_middle": 1.1, "side": "the extra half-plane's (compressed)", "clean_site's_Voronoi_volume_percent_over_the_crystal's": 5.5, "clean_site's_neighbours": {"Al": 3, "As": 1}, "electron's_potential_energy_at_the_clean_site_over_the_far_atoms'_eV": -0.8, "nearest_atoms": "3 Al + 2 As at 2.60–3.08 Å", "ang_off_its_site": 0.37, "host_atoms_that_moved_over_0.3_bonds": 0, "Lowdin_charge_e": -0.07, "moment_added_to_the_cell_muB": 0.0, "atoms": ["In 0.00 0.00 0.00", "Al 0.06 -2.43 0.92", "As 0.19 0.09 -2.68", "Al 2.28 1.32 0.60", "Al -1.97 1.31 1.50", "As -3.01 0.27 -0.57", "Al -1.95 1.15 -2.65", "As 1.35 -3.22 -1.04", "As 3.47 0.29 -1.32", "Al 0.16 -2.32 -2.96", "Al -3.25 -2.23 -0.73", "As -2.23 -3.17 1.25", "Al 2.28 1.12 -3.34", "As 2.05 3.69 0.20", "As 3.27 0.30 2.67", "Al 3.56 -2.19 -1.19", "As -1.59 3.68 1.84", "As 1.22 -2.99 3.02"]}, "in_the_perfect_crystal": {"nearest_atoms": "4 Al at 2.59–2.71 Å", "ang_off_its_site": 0.1, "host_atoms_that_moved_over_0.3_bonds": 0, "Lowdin_charge_e": -0.22, "moment_added_to_the_cell_muB": 2.0, "guest's_Hirshfeld_moment_muB": 0.61, "relaxation_volume_from_the_cell's_pressure_ang3": 14.8, "atoms": ["In 0.00 0.00 0.00", "Al 0.12 -2.58 -0.15", "Al -1.21 1.04 2.04", "Al -1.22 0.97 -2.21", "Al 2.54 0.93 -0.08", "As 0.02 0.08 3.96", "As -2.27 -3.25 -0.07", "As 1.21 -3.27 1.95", "As -3.48 0.08 1.97", "As 3.54 0.04 1.97", "As -3.48 0.05 -2.07", "As 0.05 0.05 -4.10", "As 2.36 3.37 -0.06", "As 3.55 0.04 -2.11", "As -1.14 3.40 -2.08", "As 1.25 -3.33 -2.16", "As -1.16 3.47 2.00"]}}, "run_times": ["r²SCAN relaxation of the host alone in the dipole's cell, with a search for lower electronic states, in our DFT code (576 atoms): 28 s on one H100.", "a search of a defect's sites and shapes, with the learned potential PET-MAD, 2 runs (576 atoms): 152 to 187 s each on 16 vCPUs (Intel Xeon).", "r²SCAN relaxation of the defect in the dipole's cell, with a search for lower electronic states, in our DFT code, 32 runs (576 atoms): 30 to 263 s each on one H100.", "relaxations with a learned potential, and not DFT, 12 runs (576 atoms): 4 to 13 s each on one shared H100.", "r²SCAN relaxation of the host after the guest has left, in the dipole's cell, with a search for lower electronic states, in our DFT code, 6 runs (576 atoms): 37 to 57 s each on one H100.", "HSE06 single point of the defect in the dipole's cell, with a search for lower electronic states, in our DFT code, 5 runs (576 atoms): 50 to 70 s each on one H100.", "HSE06 single point of the host alone in the dipole's cell, with a search for lower electronic states, in our DFT code (576 atoms): 48 s on one H100.", "r²SCAN relaxation of carriers that the clean core traps, in the dipole's cell, with a search for lower electronic states, in our DFT code, 2 runs (576 atoms): 32 to 42 s each on one H100.", "HSE06 single point of carriers that the clean core traps, in the dipole's cell, with a search for lower electronic states, in our DFT code (576 atoms): 60 s on one H100.", "dielectric-dependent r²SCAN hybrid single point of the defect in the dipole's cell, with a search for lower electronic states, in our DFT code (576 atoms): 562 s on one H100.", "dielectric-dependent r²SCAN hybrid single point of the host alone in the dipole's cell, with a search for lower electronic states, in our DFT code (576 atoms): 67 s on one H100.", "r²SCAN relaxation of the host alone in the perfect supercell, with a search for lower electronic states, in our DFT code (576 atoms): 24 s on one H100.", "r²SCAN relaxation of the defect in the perfect supercell, with a search for lower electronic states, in our DFT code, 16 runs (576 atoms): 30 to 410 s each on one H100.", "HSE06 single point of the defect in the perfect supercell, with a search for lower electronic states, in our DFT code, 6 runs (576 atoms): 50 to 247 s each on one H100.", "HSE06 single point of the host alone in the perfect supercell, with a search for lower electronic states, in our DFT code (576 atoms): 50 s on one H100.", "dielectric-dependent r²SCAN hybrid single point of the defect in the perfect supercell, with a search for lower electronic states, in our DFT code (576 atoms): 116 s on one H100.", "dielectric-dependent r²SCAN hybrid single point of the host alone in the perfect supercell, with a search for lower electronic states, in our DFT code (576 atoms): 72 s on one H100."]}